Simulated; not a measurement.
{"formula": "La2MgIn9", "space_group": "P4/mmm", "property": "relaxed structure and formation energy", "method": {"name": "r²SCAN", "program": "dft", "known_error": "On alloys and other crystals with few anions or none in our tests, it missed measured formation enthalpies by 0.05 eV per atom and volumes by 1.5% on average. Its competing phases and elements may have used any of our builds. Put on one zero, their energies agreed within 0.13 meV per atom in nine of ten, but about one magnetic run in fifty ended in another state."}, "notes": ["A learned potential took the relaxation's first steps, and DFT finished it. No distortion of lower symmetry was looked for, except any that an order of spins or orbitals brings, so the crystal may be unstable against one.", "The hull is built from a list of measured and predicted phases of these elements, in the same method. Most of those were relaxed by a learned potential and then loosely by DFT, which in a few left the potential's cell as it was.", "The states at the Fermi level are averaged over about 0.1 eV.", "A label such as In1 counts that element's sites, in the structure's order.", "The formation energy is relative to double hcp La, hcp Mg and tetragonal In.", "Our list of phases has no other structure of this formula, so none was compared."], "structure": {"cell": {"a": 4.75, "c": 13.896}, "sites": [["La", "2g", 0, 0, 0.3247], ["Mg", "1a", 0, 0, 0], ["In", "1c", 0.5, 0.5, 0], ["In", "2e", 0, 0.5, 0.5], ["In", "2h", 0.5, 0.5, 0.3398], ["In", "4i", 0, 0.5, 0.1505]], "relaxed_in": "r²SCAN", "before_relaxation": {"source": "a calculated one from the Alexandria database", "space_group": "P4/mmm", "cell": {"a": 4.775, "c": 13.974}, "sites": [["La", "2g", 0, 0, 0.3273], ["Mg", "1a", 0, 0, 0], ["In", "1c", 0.5, 0.5, 0], ["In", "2e", 0, 0.5, 0.5], ["In", "2h", 0.5, 0.5, 0.3353], ["In", "4i", 0, 0.5, 0.1532]]}}, "values": {"formation_energy_eV_per_atom": -0.41, "energy_above_hull_meV_per_atom": 18, "cohesive_energy_eV_per_atom": 3.01, "band_gap_eV": 0.0, "states_at_fermi_level_per_eV_per_atom": 0.48, "unenhanced_sommerfeld_coefficient_mJ_per_K2_per_mol_of_atoms": 1.14, "density_g_per_cm3": 7.07, "volume_Å3_per_atom": 26.12, "magnetic_order": "none", "dimensions_of_bonding": 3, "is_polar": false, "nearest_neighbours_Å": {"In–In": 3.16, "Mg–In": 3.16, "La–In": 3.37}, "neighbours": {"La": "12 In (4 at 3.37, 4 at 3.39 and 4 at 3.40 Å) [cuboctahedron]", "Mg": "12 In (8 at 3.16 and 4 at 3.36 Å) [cuboctahedron]", "In1": "8 In at 3.16 Å and 4 Mg at 3.36 Å [cuboctahedron]", "In2": "8 In (4 at 3.25 and 4 at 3.36 Å) and 4 La at 3.40 Å [cuboctahedron]", "In3": "8 In (4 at 3.25 and 4 at 3.54 Å) and 4 La at 3.37 Å [cuboctahedron]", "In4": "2 Mg at 3.16 Å, 8 In (2 at 3.16, 4 at 3.36 and 2 at 3.54 Å) and 2 La at 3.39 Å [cuboctahedron]"}, "lowest_mixture_of_other_formulas": [{"formula": "LaIn3", "space_group": "P6_3/mmc", "share_of_atoms": 0.611, "formation_energy_eV_per_atom": -0.598, "structure_is_by_analogy": true}, {"formula": "Mg2In5", "space_group": "P4/mbm", "share_of_atoms": 0.292, "formation_energy_eV_per_atom": -0.096, "structure_is_by_analogy": true}, {"formula": "LaIn6", "space_group": "P4/nbm", "share_of_atoms": 0.097, "formation_energy_eV_per_atom": -0.353, "structure_is_by_analogy": true}], "energy_above_that_mixture_meV_per_atom": 18}, "notes_on_the_results": {"notes": ["The relaxed crystal is itself among the listed phases, one from Alexandria.", "No lower state came from starting with parallel or opposed spins."]}, "run_times": {"relaxation_and_ground_state": ["The learned potential PET-MAD, first guess at the structure, which DFT may not use (12 atoms): 9 s on 4 vCPUs (Intel Xeon).", "r²SCAN single point, 6 runs (12 atoms): from 11 s (128 k-points, light settings) to 28 s (128 k-points, spin-polarised, light settings) on 4 vCPUs (AMD EPYC), summing to 2.1 min.", "r²SCAN single point, 4 runs (24 atoms, 64 k-points, spin-polarised, light settings): 9 to 21 s each on 16 vCPUs (AMD EPYC), summing to 53 s.", "r²SCAN relaxation (12 atoms, 128 k-points, 5 steps): 11 s on 16 vCPUs (AMD EPYC).", "r²SCAN single point with band energies (12 atoms, 144 k-points, bands at 102 k-points): 12 s on 16 vCPUs (AMD EPYC).", "Together these used 29 vCPU-minutes."]}}